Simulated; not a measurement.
{"formula": "C12H12Cl2CuN4O10", "space_group": "P-1", "property": "effective masses", "method": {"name": "r²SCAN+rVV10 without spin–orbit coupling or phonons, as the bare bands' conductivity masses, averaged over each edge's carriers at 300 K", "program": "The DFT code and BoltzTraP2 26.3.1"}, "notes": ["A carrier's mass is the harmonic mean over directions.", "The distance to the next band is the least at one k-point, among the states within 0.1 eV of the edge.", "A density-of-states mass is that of one band with both spins which would hold as many carriers.", "The moments are held in their order, which a real crystal may have lost at 300 K. Another order, even of nearly the same energy, can halve or double a heavy mass.", "Values are capped at 50 mₑ. A heavier mass is only rough, and the interpolation's noise can make it far too light.", "Coordinates of k are in the reciprocal axes of the conventional cell.", "The remaining notes are on the crystal's structure and ground state.", "Without a U, the gap in r²SCAN+rVV10 of a compound with moments on an open d shell can be several times too narrow.", "r²SCAN+rVV10 can choose the wrong magnetic order, or give one to a crystal that really has none."], "caution": "Some of these results are doubtful; see the notes after them.", "structure": {"cell": {"a": 5.638, "b": 8.895, "c": 9.211, "alpha": 95.35, "beta": 101.72, "gamma": 108.47}, "sites": [["Cu", "1a", 0, 0, 0], ["C", "2i", 0.0153, 0.6778, 0.2901], ["C", "2i", 0.0151, 0.2021, 0.7889], ["C", "2i", 0.1569, 0.5876, 0.2442], ["C", "2i", 0.1555, 0.0926, 0.7548], ["C", "2i", 0.2192, 0.7424, 0.0464], ["C", "2i", 0.2601, 0.6208, 0.1216], ["O", "2i", 0.1842, -0.0027, 0.8446], ["O", "2i", 0.2637, 0.6557, 0.6228], ["O", "2i", 0.3278, 0.3218, 0.4236], ["O", "2i", 0.3631, 0.255, 0.1752], ["O", "2i", 0.4188, 0.0881, 0.3567], ["N", "2i", 0.0844, 0.8284, 0.0914], ["N", "2i", 0.2469, 0.0957, 0.6347], ["H", "2i", 0.0672, 0.3472, 0.6147], ["H", "2i", 0.1845, 0.493, 0.3043], ["H", "2i", 0.2359, 0.175, 0.5632], ["H", "2i", 0.2936, 0.772, 0.9492], ["H", "2i", 0.3482, 0.0217, 0.6179], ["H", "2i", 0.3696, 0.5519, 0.0827], ["Cl", "2i", 0.4646, 0.254, 0.3333]], "relaxed_in": "r²SCAN+rVV10", "starting_structure": "a measured one from the Crystallography Open Database"}, "values": {"electron_mass_mₑ": "over 50", "electron_masses_by_direction_mₑ": {"at 16° from c": "over 50", "at 19° from [1−10]": "over 50", "at 25° from [110]": "over 50"}, "electron_density_of_states_mass_mₑ": 17, "effective_density_of_conduction_states_at_300_K_per_cm3": 1.8e+21, "conduction_bottom_at": "Γ", "distance_to_the_next_conduction_band_of_its_spin_eV": 0.49, "distance_to_the_conduction_bottom_of_the_other_spin_eV": 0.48, "hole_mass_mₑ": "over 50", "hole_masses_by_direction_mₑ": {"at 17° from [1−11]": "over 50", "at 19° from c": "over 50", "at 23° from the normal to the bc plane": "over 50"}, "hole_density_of_states_mass_mₑ": 16, "effective_density_of_valence_states_at_300_K_per_cm3": 1.5e+21, "valence_top_at": "zone-boundary point k = (0.5, 0, −0.5)", "distance_to_the_next_valence_band_of_its_spin_eV": 0.83, "distance_to_the_valence_top_of_the_other_spin_eV": 0.46}, "ground_state": {"method": "r²SCAN+rVV10", "program": "dft", "energy_above_hull_meV_per_atom": 565, "magnetic_order": "ferromagnetic", "kind_of_order_is_decided_in_this_method": false}, "notes_on_the_results": {"notes": ["Electrons, whose edge lies at Γ: 420 mₑ at 16° from c, 650 at 19° from [1−10] and 4200 at 25° from [110], with a harmonic mean of 720. Their density-of-states mass, that of one band with both spins which would hold as many carriers as all their valleys do, is 17.3 mₑ. At the edge's own wavevector, the next band of its spin lies 0.90 eV higher. Among the states within 0.1 eV of the edge, that vertical distance falls to about 0.49 eV. The other spin's edge lies about 0.48 eV higher.", "Holes, whose edge lies at the zone-boundary point k = (0.5, 0, −0.5): 220 mₑ at 17° from [1−11], 340 at 19° from c and 3200 at 23° from the normal to the bc plane, with a harmonic mean of 380. Their density-of-states mass, that of one band with both spins which would hold as many carriers as all their valleys do, is 15.6 mₑ. At the edge's own wavevector, the next band of its spin lies 0.86 eV lower. Among the states within 0.1 eV of the edge, that vertical distance falls to about 0.83 eV. The other spin's edge lies about 0.46 eV lower.", "HSE06 puts the conduction bottom at zone-boundary point k = (−0.5, 0.5, 0.5), so the electrons' masses may differ from these.", "The gap of these bands, 2.04 eV, is well under HSE06's, 4.19, but HSE06 can overstate the gaps of such compounds, so either may be the nearer.", "The remaining notes are on the crystal's structure and ground state.", "Its volume ends 8% smaller than in the measured structure from which it began. The calculation leaves out thermal and zero-point expansion.", "The magnetic order is undecided, since the lowest states are too close to rank with confidence."], "on_the_method": {"known_error": "We have no test on magnets or on crystals of molecules or on bands as narrow as its electrons' and holes', whose masses depend strongly on the functional, and whose real carriers often hop as small polarons."}}, "run_times": {"this_property": ["r²SCAN+rVV10 single point with band energies, 4 runs (41 atoms, 120 k-points, spin-polarised): from 45 s (bands at 40 k-points) to 1.8 min (bands at 320 k-points) on 16 vCPUs, summing to 4.3 min.", "BoltzTraP2, band interpolation and Boltzmann transport (41 atoms, 4 bands, 71 irreducible k-points): 3 s on 4 vCPUs (AMD EPYC).", "Together these used 69 vCPU-minutes."]}}